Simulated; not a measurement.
{"formula": "Hf2VAuN", "space_group": "P4/mmm", "property": "orbital make-up of the electronic states", "method": {"name": "r²SCAN, with Löwdin's projections of the states", "program": "our DFT code", "known_error": "In our tests on 61 crystals, our DFT code and VASP agreed within 0.05 eV on a centre and 1 point on a share nine times in ten, but another choice of orbitals often changes a share by 10 to 60% of itself, and typically moves a centre by 0.1 eV, or by 0.3 for an early metal's d and 0.7 for a metal's p."}, "notes": ["Our DFT code projects the states on free atoms' orbitals, made orthogonal by Löwdin's method, and our own script averages over energy, so counts and shares are approximate.", "A shell's centre is the mean energy of the middle 80% of its filled states, over all its element's atoms, and its marks are the means around their 10% and 90% points. Its count includes its share of the bonds, so a formally empty shell has one too.", "What a shell has below the lowest energy that is counted, as in the 2s bands of N, O and F, is left out, so its count can be short.", "Energies are from the Fermi level, and states are counted down to −12 eV. A shell may have gaps between its marks, so its centre is a mean and needn't be a level. Weight in a distant band can pull a mark far out, and the centre too.", "Densities of states are of both spins, and are converged to about 5%, except beside narrow peaks and in dips. Those at the Fermi level are averaged over about 0.1 eV, so beside a steep edge they take in its tail.", "The rest of the states lies in shells that aren't named, such as most elements' outer s, or in no orbital, as between the atoms. Most metals' empty p shells aren't projected on, so their neighbours' counts and shares take in part of that weight.", "These states are calculated without spin–orbit coupling, which would split Au 5d and Hf 5d.", "The remaining notes are on the crystal's structure and ground state.", "r²SCAN can give a metal moments that are too large, or that the real one lacks, and can choose the wrong order."], "values": {"filled_shells": {"Hf 5d": {"electrons_per_atom": 2.9, "centre_eV": -3.03, "lower_mark_eV": -6.5, "upper_mark_eV": -0.7}, "V 3d": {"electrons_per_atom": 3.8, "centre_eV": -1.97, "lower_mark_eV": -5.7, "upper_mark_eV": -0.8}, "Au 5d": {"electrons_per_atom": 9.4, "centre_eV": -5.46, "lower_mark_eV": -6.0, "upper_mark_eV": -4.4}, "N 2p": {"electrons_per_atom": 4.1, "centre_eV": -5.77, "lower_mark_eV": -7.4, "upper_mark_eV": -4.0}}, "states_at_the_fermi_level_per_eV_per_atom": 0.31, "mean_states_per_eV_per_atom_in_ranges_from_the_fermi_level": {"−1.5 to 0 eV": 0.61, "−0.3 to 0 eV": 0.33, "0 to 0.3 eV": 0.38, "0 to 1.5 eV": 0.62}, "shares_at_the_fermi_level_percent": {"Hf 5d": 62, "V 3d": 22, "Au 5d": 8, "N 2p": 2, "the rest": 6}, "states_at_the_fermi_level_per_eV_per_atom_of_its_element": {"Hf 5d": 0.49, "V 3d": 0.35, "Au 5d": 0.12, "N 2p": 0.033}}, "structure": {"cell": {"a": 4.385, "c": 4.05}, "sites": [["Hf", "2e", 0, 0.5, 0.5], ["V", "1a", 0, 0, 0], ["Au", "1c", 0.5, 0.5, 0], ["N", "1b", 0, 0, 0.5]], "relaxed_in": "r²SCAN", "starting_structure": "a calculated one from the Alexandria database"}, "ground_state": {"method": "r²SCAN", "program": "our DFT code", "energy_above_hull_meV_per_atom": 32, "magnetic_order": "antiferromagnetic"}, "notes_on_the_results": {"notes": ["Within 1.5 eV of the Fermi level the density of states, per eV and atom and averaged over about 0.1 eV, is highest (1.44) at −1.30 eV. It stays above half of that from −1.93 to −1.02 eV, which reaches beyond those 1.5 eV. Within 1.5 eV of the Fermi level it is lowest (0.18) at −0.65 eV."]}, "run_times": {"this_property": ["Our DFT code, r²SCAN single point with density of states (10 atoms, 320 k-points, 1,800-point k-mesh for the density of states, spin-polarised): 26 s on 16 vCPUs (AMD EPYC)."]}}